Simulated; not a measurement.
{"formula": "ZrCu4Si2", "space_group": "P4_2/mnm", "property": "Bader charges", "method": {"name": "r²SCAN, with Bader's analysis of the density", "program": "our DFT code", "known_error": "In our tests on over 100 crystals, our DFT code's and VASP's mean charges of an element differed by 0.01 e in the median, and by about 0.3 e at most, in perchlorates, where our DFT code's match a calculation with all the electrons."}, "notes": ["A Bader charge is not an oxidation state: in a salt it's usually smaller, and in an alloy it also counts how the atoms share the space.", "Our own script averages the atoms' charges, and gives any maximum of the density on a bond between two like atoms of a non-metal or metalloid to those atoms.", "Electrons between the atoms, as in an electride, count as an atom's unless the density has a maximum there."], "values": {"mean_charges_e": {"Zr": 1.6, "Cu": -0.19, "Si": -0.42}, "mean_basin_volumes_Å3": {"Zr": 14.2, "Cu": 12.2, "Si": 15.4}}, "structure": {"cell": {"a": 7.042, "c": 3.788}, "sites": [["Zr", "2a", 0, 0, 0], ["Cu", "8i", 0.1564, 0.5927, 0], ["Si", "4f", 0.2851, 0.2851, 0]], "relaxed_in": "r²SCAN", "starting_structure": "a calculated one from the Alexandria database"}, "ground_state": {"method": "r²SCAN", "program": "our DFT code", "energy_above_hull_meV_per_atom": 0, "magnetic_order": "none"}, "run_times": {"this_property": ["Our DFT code, r²SCAN single point with Bader charges (14 atoms, 450 k-points): 50 s on 4 vCPUs (AMD EPYC)."]}}